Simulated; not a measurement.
{"formula": "RbCa2NpBr8", "space_group": "P2/m", "property": "relaxed structure and formation energy", "method": {"name": "r²SCAN+U (U = 1 eV on Np)", "program": "dft", "known_error": "On 18 oxides and halides of Np and Pu in our tests, each left out of the fit of its elements' energies, it missed measured formation enthalpies by 0.04 eV per atom on average, but, partly against estimated enthalpies, it put some halides 0.05 to 0.27 too low."}, "notes": ["A learned potential took the relaxation's first steps, and DFT finished it. No distortion of lower symmetry was looked for, except any that an order of spins or orbitals brings, so the crystal may be unstable against one.", "The values with spin–orbit coupling rest on a further run, with no atom moved and the spins started along c. All the others leave it out.", "The hull is built from a list of measured and predicted phases of these elements, in the same method. Most of those were relaxed by a learned potential and then loosely by DFT, which in a few left the potential's cell as it was.", "The energies of the metals with a U, and of O₂, F₂ and Cl₂, each have a shift that is fitted to measured formation enthalpies.", "In our tests on halides, partly against estimated enthalpies, the method favoured trivalent Np too much, by up to 0.25 eV per atom, which bears on the energy above the hull.", "A label such as Br1 counts that element's sites, in the structure's order.", "The formation energy is relative to bcc Rb, fcc Ca, Np's fitted energy and solid Br₂.", "Our list of phases has no other structure of this formula, so none was compared.", "The moments on neptunium are the spins alone, without the orbital moment, which opposes the spin and is usually as large or larger. The real moments on neptunium, and their order, may be quite different, or they may vanish.", "Neptunium has no stable isotope, so this crystal is radioactive.", "The formation energy isn't corrected for spin–orbit coupling.", "In our tests on NpO₂ and PuO₂, the gap in r²SCAN+U was 0.9 to 1.4 eV too narrow (against the measured gaps in McCleskey et al., J. Appl. Phys. 113, 013515, 2013).", "With spin–orbit coupling a gap in r²SCAN+U is usually too narrow, so it needn't be nearer the real one than the gap without.", "r²SCAN+U can choose the wrong magnetic order, or give one to a crystal that really has none."], "caution": "Some of these results are doubtful; see the notes after them.", "structure": {"cell": {"a": 6.842, "b": 9.098, "c": 7.062, "beta": 90.51}, "sites": [["Rb", "1a", 0, 0, 0], ["Ca", "2l", 0.5, 0.2452, 0.5], ["Np", "1b", 0, 0.5, 0], ["Br", "2m", 0.2699, 0, 0.6218], ["Br", "2n", 0.2625, 0.5, 0.6632], ["Br", "4o", 0.2577, 0.2821, 0.1635]], "relaxed_in": "r²SCAN+U (U = 1 eV on Np)", "before_relaxation": {"source": "a calculated one from the Alexandria database", "space_group": "P2/m", "cell": {"a": 6.921, "b": 9.178, "c": 7.103, "beta": 90.53}, "sites": [["Rb", "1a", 0, 0, 0], ["Ca", "2l", 0.5, 0.2456, 0.5], ["Np", "1b", 0, 0.5, 0], ["Br", "2m", 0.2746, 0, 0.6237], ["Br", "2n", 0.2661, 0.5, 0.671], ["Br", "4o", 0.2506, 0.2848, 0.1679]]}}, "values": {"formation_energy_eV_per_atom": -2.101, "energy_above_hull_meV_per_atom": 64, "band_gap_eV": 2.79, "gap_is_direct": false, "least_direct_gap_eV": 2.81, "density_g_per_cm3": 3.94, "volume_Å3_per_atom": 36.63, "magnetic_order": "ferromagnetic", "kind_of_order_is_decided_in_this_method": false, "net_moment_μB_per_formula_unit": 4.0, "band_gap_with_spin_orbit_eV": 2.67, "dimensions_of_bonding": 3, "is_polar": false, "nearest_neighbours_Å": {"Ca–Br": 2.87, "Np–Br": 2.89, "Rb–Br": 3.26}, "neighbours": {"Rb": "6 Br (2 at 3.26 and 4 at 3.32 Å) [RbBr₆ octahedron, angles 79 to 101°]", "Ca": "6 Br (2 at 2.87, 2 at 2.91 and 2 at 3.06 Å) [CaBr₆ octahedron, angles 78 to 100°]", "Np": "6 Br (4 at 2.89 and 2 at 2.99 Å) [NpBr₆ octahedron, angles 87 to 93°]", "Br1": "2 Ca at 2.87 Å (102° apart) and 1 Rb at 3.26 Å", "Br2": "1 Np at 2.99 Å and 2 Ca at 3.06 Å", "Br3": "1 Np at 2.89 Å, 1 Ca at 2.91 Å and 1 Rb at 3.32 Å"}, "lowest_mixture_of_other_formulas": [{"formula": "CaBr2", "space_group": "R-3m", "share_of_atoms": 0.5, "formation_energy_eV_per_atom": -2.313, "structure_is_from": "Alexandria"}, {"formula": "Rb2NpBr5", "space_group": "Pnma", "share_of_atoms": 0.333, "formation_energy_eV_per_atom": -2.038, "structure_is_by_analogy": true}, {"formula": "NpBr3", "space_group": "P6_3/m", "share_of_atoms": 0.167, "formation_energy_eV_per_atom": -1.975, "structure_is_from": "the Materials Project"}], "energy_above_that_mixture_meV_per_atom": 64}, "notes_on_the_results": {"notes": ["The lowest orders that were compared lie within 1 meV per magnetic atom of each other, so in this method the crystal would order only below about 10 K, if at all, unless other pairs of spins couple more strongly.", "Through its 6 Br, Ca shares edges with 2 Ca, and corners with 4 Np. Through its 6 Br, Np shares corners with 8 Ca. That count leaves out Rb.", "The CaBr₂ in the mixture lies 8 meV per atom below a measured form, which is in space group Pnnm (COD 4031227).", "The magnetic order is undecided, since the lowest states are too close to rank with confidence.", "Occupations of the f shells' natural orbitals, out of 1 for each spin, with U = 1 eV on Np: Np, majority 1.00 × 4, 0.05, 0.03, 0.01 and minority 0.04, 0.03 × 2, 0.01 × 3, 0.00. These 5f orbitals are found without spin–orbit coupling, which would mix them, so the real states are combinations of them.", "The electrons with a U may settle in several states, and this is the lowest that a search found in this cell.", "The band gap is indirect, from Γ to the zone-boundary point k = (0, 0.5, 0.5). Both edges of the gap belong to the majority spin. The least direct gap within one spin lies at Γ. Here k is in the reciprocal axes of the conventional cell."]}, "run_times": {"relaxation_and_ground_state": ["The learned potential PET-OMat, first guess at the structure, which DFT may not use (12 atoms): 8 s on 4 vCPUs (AMD EPYC).", "r²SCAN+U single point, 13 runs (spin-polarised): from 19 s (12 atoms, 12 k-points, light settings) to 1.7 min (12 atoms, 24 k-points) on 4 vCPUs, summing to 11 min.", "r²SCAN+U search for the lowest filling of the orbitals, 2 runs (12 atoms, 8 k-points, spin-polarised, light settings): 28 to 35 s each on 4 vCPUs (Intel Xeon).", "r²SCAN+U relaxation, 3 runs (spin-polarised): from 1.8 min (12 atoms, 96 k-points, 2 steps) to 4.0 min (24 atoms, 48 k-points, 2 steps) on 16 vCPUs (Intel Xeon), summing to 7.7 min.", "r²SCAN+U single point with band energies, 2 runs (12 atoms, 96 k-points, spin-polarised): 48 s (bands at 10 k-points) and 69 s (bands at 65 k-points) on 16 vCPUs (Intel Xeon).", "r²SCAN+U single point with band energies (12 atoms, 16 k-points, bands at 15 k-points, spin-polarised): 68 s on 4 vCPUs (Intel Xeon).", "r²SCAN+U+SOC single point with band energies, 2 runs (12 atoms, 16 k-points): 2.6 min (bands at 15 k-points) and 13 min (with a search for the band edges over many further k-points) on 16 vCPUs (Intel Xeon).", "Together these used 7.6 vCPU-hours."]}}